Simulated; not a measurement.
{"material": "amorphous Si₆₆Y₂₃P₁₁ oxide", "nominal_atomic_percent": {"O": 65.99, "P": 3.74, "Si": 22.45, "Y": 7.82}, "how_its_cells_were_made": "The learned potential PET-MAD-S 1.6 cooled 6 melts of about 101 atoms (starting temperature 3900 to 4300 K) at 85 to 95 K/ps, with its pressure corrected to DFT's, to 45% of their starting temperature, and then to 300 K in a few ps. VASP, in r²SCAN+rVV10 without spin, then relaxed each glass's atoms and volume at 0 K. Springs kept the hot anions from pairing. So fast a quench leaves more disorder than a real glass has, and the composition may really crystallise or unmix.", "cell": "Number 3 of 6. One cell's values scatter about the glass's.", "atoms_in_the_cell": {"O": 68, "P": 4, "Si": 23, "Y": 8}, "structure": {"method": "A learned potential's quench, last relaxed in r²SCAN+rVV10 by our DFT code.", "cubic_cell_side_angstrom": 11.259, "positions_angstrom": {"O": [[2.95, 5.01, 9.12], [8.71, 7.54, 0.15], [3.68, 11.22, 5.49], [3.25, 7.17, 4.44], [7.53, 2.52, 4.78], [10.14, 2.15, 4.66], [9.53, 8.22, 4.84], [8.58, 1.43, 2.54], [7.23, 0.56, 0.52], [3.4, 10.44, 1.18], [10.75, 11.02, 5.77], [1.64, 1.27, 5.69], [2.28, 1.0, 2.74], [3.43, 3.49, 2.31], [6.9, 5.43, 0.3], [3.75, 1.93, 7.03], [7.6, 6.68, 5.32], [8.37, 4.2, 9.02], [1.63, 10.43, 10.19], [6.45, 11.1, 9.3], [10.76, 3.4, 9.6], [8.79, 2.62, 11.25], [1.42, 1.71, 9.19], [4.45, 9.07, 8.88], [6.06, 9.82, 2.01], [8.68, 0.93, 6.42], [2.3, 9.6, 3.47], [4.84, 9.19, 4.32], [2.75, 7.28, 10.45], [8.77, 6.21, 2.27], [9.64, 9.74, 2.16], [4.11, 8.03, 2.14], [1.54, 5.08, 0.09], [1.0, 6.46, 8.08], [8.95, 3.84, 3.01], [6.07, 0.76, 6.02], [2.47, 10.83, 7.89], [0.68, 10.53, 1.65], [10.75, 2.01, 7.36], [5.86, 4.09, 9.47], [5.25, 8.66, 0.05], [1.18, 3.88, 7.58], [0.17, 8.82, 7.38], [6.78, 9.77, 7.25], [9.97, 5.64, 4.6], [3.84, 0.68, 9.77], [9.74, 6.74, 7.02], [9.46, 5.08, 11.22], [7.66, 10.18, 4.43], [6.46, 7.39, 1.97], [7.05, 8.69, 9.49], [10.52, 9.46, 11.11], [4.88, 1.21, 2.39], [5.49, 5.28, 4.47], [5.56, 6.64, 9.59], [2.17, 6.34, 2.26], [6.68, 5.05, 7.05], [4.27, 5.26, 0.12], [10.45, 7.49, 9.45], [6.98, 2.57, 7.55], [0.03, 7.16, 0.76], [2.8, 8.38, 6.69], [3.71, 2.26, 4.55], [11.17, 5.03, 2.27], [5.14, 7.03, 6.38], [8.83, 10.18, 8.56], [10.0, 0.46, 0.62], [2.9, 5.67, 6.54]], "P": [[10.52, 10.36, 1.11], [3.15, 1.43, 5.75], [5.49, 8.48, 1.57], [7.34, 10.01, 8.68]], "Si": [[8.36, 6.04, 0.67], [9.34, 3.76, 10.26], [9.79, 5.18, 3.05], [0.43, 2.73, 8.45], [6.96, 4.01, 8.25], [7.28, 1.75, 6.2], [5.66, 5.31, 10.5], [8.81, 2.44, 3.76], [10.27, 1.27, 6.03], [0.94, 5.92, 1.37], [2.03, 5.21, 7.81], [10.93, 7.4, 7.91], [9.22, 6.77, 5.47], [2.83, 5.7, 10.59], [6.18, 5.93, 5.76], [10.26, 7.85, 10.99], [3.56, 2.03, 2.9], [2.29, 0.36, 9.36], [5.49, 8.23, 9.72], [8.56, 1.29, 0.9], [2.22, 10.73, 2.17], [3.58, 8.56, 3.64], [3.55, 7.1, 6.08]], "Y": [[5.14, 0.17, 0.27], [4.05, 5.44, 2.79], [1.55, 10.22, 5.98], [8.87, 9.88, 6.23], [8.09, 8.61, 3.13], [5.72, 11.11, 4.06], [4.77, 11.19, 7.72], [2.2, 8.73, 8.98]]}}, "density": {"method": "The volume that VASP's r²SCAN+rVV10 gave after the learned potential's quench.", "known_error": "It was 4% from the measured density (root mean square) in 45 oxide glasses and dense films.", "g_per_cm3": 2.99}, "thermal_conductivity": {"method": "Calculated by the harmonic theory of Allen and Feldman, in r²SCAN+rVV10 without spin, by our plane-wave PAW DFT code. That relaxed the cell's atoms again at its volume, to 0.003 eV/Å, and found its force constants by perturbation theory, at 500 eV and Γ. They were interpolated to 4×4×4 wavevectors, with the long-ranged forces of the Born charges. A mode's diffusivity sums its couplings to the others by the heat flux, and we gave that sum's delta function a Gaussian's standard deviation of 1.4 meV, which is four spacings of the lower half of the modes. The modes have Bose–Einstein statistics, and the structure is frozen at every temperature. Anharmonicity, the long free paths of sound waves, any electrons' heat and a film's interfaces are left out.", "known_error": "It usually reads low, and it failed its check on films. For about 55 bulk oxide glasses at room temperature, it gave a median 0.8 of the measured value, and 0.65 to 1.1 for eight in ten. About a quarter of those were measured as diffusivities, which we multiplied by our own heat capacities. For 19 oxide and nitride films the median was 0.8 too, but that range was 0.5 to 1.6, and it predicted the changes between one laboratory's films no better than assuming none. In–Zn and In–Ga–Zn oxides read 0.45 to 0.75, and no oxide of Hf or Zr could be checked. Other temperatures are nearly unchecked, and the cold values can be much lower still, as Si₃N₄'s was at 100 K.", "at_300_k_w_per_m_k": 0.786, "along_x_y_and_z_at_300_k_w_per_m_k": [0.8, 0.675, 0.881], "by_temperature_w_per_m_k": {"100 K": 0.426, "150 K": 0.57, "200 K": 0.666, "250 K": 0.735, "300 K": 0.786, "400 K": 0.855, "500 K": 0.899, "600 K": 0.928}}, "dielectric_response": {"method": "Perturbation theory in r²SCAN+rVV10 by our DFT code, on a shifted 2×2×2 mesh, with the ions' part from the harmonic modes at Γ. One soft mode can dominate that part in a cell.", "known_error": "These weren't themselves checked against measurements. In 356 oxide cells both constants were a median 2% above those of a method in VASP, whose static constant erred by about 25% against measured oxides. That one was 1.6 to 1.8 times too high for five of nine films with much La or Zr, and only 0.4 to 0.6 of the four highest measured constants, those of Nb₂O₅, SrTa₂O₆, LaLuO₃ and a bismuth borate.", "electronic_dielectric_constant": 2.54, "static_dielectric_constant": 6.34, "mean_born_charges_e": {"O": -1.73, "P": 3.39, "Si": 3.31, "Y": 3.5}}, "run_times": ["r²SCAN+rVV10 relaxation, perturbation theory with a field and Allen–Feldman sums in our DFT code (103 atoms): 479 s on 16 vCPUs (AMD EPYC)."]}